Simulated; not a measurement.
{"formula": "CaGeO3", "space_group": "Pnma", "property": "relaxed structure and ground state", "method": {"name": "rev-vdW-DF2", "program": "VASP 6.6.1", "in_general": "The crystal is relaxed with density functional theory in VASP, a plane-wave PAW code, using rev-vdW-DF2, a nonlocal van der Waals functional, with spin. DFT starts from a learned potential's guess (PET-MAD or PET-OMat) where that lies near the starting structure, and from the starting structure too where the guess goes far. A few collinear magnetic orders are tried wherever a moment survives, and the relaxation keeps the starting symmetry unless such an order lowers it. All this is at 0 K, for perfectly ordered crystals, without zero-point energy, spin–orbit coupling or a Hubbard U. VASP gives the energies, forces and stresses, and our own optimiser moves the atoms and the cell, with the stress corrected for the finite cutoff."}, "structure": {"cell": {"a": 5.33, "b": 7.489, "c": 5.286}, "sites": [["Ca", "4c", 0.0411, 0.25, 0.4913], ["Ge", "4a", 0, 0, 0], ["O", "4c", 0.4846, 0.25, 0.575], ["O", "8d", 0.2113, 0.539, 0.7098]], "relaxed_in": "rev-vdW-DF2", "starting_structure": "a calculated one from the Materials Project", "before_relaxation": {"space_group": "Pnma", "cell": {"a": 5.374, "b": 7.553, "c": 5.332}, "sites": [["Ca", "4c", 0.0399, 0.25, 0.4917], ["Ge", "4a", 0, 0, 0], ["O", "4c", 0.484, 0.25, 0.5737], ["O", "8d", 0.2121, 0.5384, 0.7104]]}}, "values": {"volume_Å3_per_atom": 10.55, "density_g_per_cm3": 5.06, "formation_energy_eV_per_atom": -2.419, "band_gap_eV": 2.24, "least_direct_gap_eV": 2.36, "magnetic_order": "none"}, "notes_on_the_results": {"notes": ["Relaxed CaGeO₃: space group Pnma, 20 atoms in the primitive cell, 10.55 Å³ per atom, 5.06 g/cm³", "Neighbours: Ca has 10 O (8 at 2.31 to 2.62 and 2 at 3.00 to 3.01 Å) [2 more O at 3.20 Å]. Ge has 6 O (4 at 1.92 and 2 at 1.93 Å) [GeO₆ octahedron]. O1 has 2 Ge at 1.92 Å (156° apart) and 4 Ca (2 at 2.31 to 2.40 and 2 at 3.00 to 3.01 Å). O2 has 2 Ge at 1.92 and 1.93 Å (155° apart) and 3 Ca (1 at 2.33, 1 at 2.54 and 1 at 2.62 Å). The shortest Ca–Ge distance is 3.08 Å, Ca–Ca 3.69 Å and Ge–Ge 3.74 Å.", "Formation energy: −2.419 eV per atom, from fcc Ca (space group Fm-3m), Ge (space group Fd-3m) and O₂ molecules.", "Magnetism: no moments survive from a start with parallel spins.", "Band gap (rev-vdW-DF2): 2.24 eV, indirect, from the zone-boundary point k = (0.5, 0, 0.5) to Γ. The least direct gap is 2.36 eV, at Γ. Here k is in the reciprocal axes of the conventional cell."]}, "run_times": {"this_calculation": ["VASP, rev-vdW-DF2 single point, 2 runs (20 atoms): 56 s (24 k-points, spin-polarised, light settings) and 74 s (96 k-points) on 32 vCPUs (AMD EPYC).", "The learned potential PET-OMat, finite-difference Hessian to precondition DFT's relaxation (20 atoms): 10 s on 4 vCPUs (AMD EPYC).", "VASP, rev-vdW-DF2 relaxation (20 atoms, 24 k-points, 4 steps): 2.1 min on 32 vCPUs (AMD EPYC).", "VASP, rev-vdW-DF2 single point with band energies (20 atoms, 54 k-points, bands at 87 k-points): 2.6 min on 32 vCPUs (AMD EPYC).", "Together these used 3.7 vCPU-hours."]}}